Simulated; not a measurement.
{"formula": "Mg3Ir3Si8", "space_group": "F-43m", "property": "phonon spectrum", "method": {"name": "harmonic phonons by finite displacements in r²SCAN", "program": "The DFT code for the forces and phonopy 4.13 for the interpolation, with our own scripts for the force constants and sums", "known_error": "In our tests on crystals that r²SCAN makes metals without moments, the entropy at 298 K was typically 2% from the measured one and at worst 13% too low (13 crystals), the highest optical frequency at Γ, without any longitudinal shift, typically 4% and at worst 14% (14), and the zone's boundary wasn't tested."}, "notes": ["The force constants are from frozen waves at 3 distinct wavevectors, on a superlattice that is at least 17 Å across.", "The electrons are smeared by 0.15 eV, which weakens any anomaly that comes from the Fermi surface.", "The sums over the modes are given whether or not the crystal survives to each temperature, and leave out anharmonicity, thermal expansion and the electrons' part.", "The k-points can move a metal's low modes far: in our tests a denser mesh raised one by half in one metal, and made a large imaginary one real in another.", "An instability that the Fermi surface causes between the calculated wavevectors could be missed, as could a weak one to a uniform strain.", "The Debye temperature is that of a Debye spectrum with the same mean frequency, and can lie far from the usual one, which rests on the sound waves.", "The dispersion's lines are in the reciprocal axes of the conventional cell, and run from Γ up to the wave that doubles the primitive cell. A point with * is interpolated, which is least sure for the lowest branches, and can make a real mode imaginary.", "The values leave out spin–orbit coupling."], "values": {"has_imaginary_modes": false, "highest_frequency_cm-1": 453, "optical_frequencies_at_gamma_cm-1": [109, 109, 109, 115, 115, 122, 122, 122, 123, 123, 123, 145, 145, 145, 151, 151, 156, 156, 156, 178, 179, 179, 179, 183, 183, 183, 188, 188, 188, 196, 198, 198, 198, 206, 206, 206, 220, 220, 227, 227, 227, 239, 239, 239, 248, 248, 248, 248, 265, 265, 265, 285, 285, 285, 309, 309, 309, 344, 344, 344, 348, 366, 366, 376, 376, 376, 390, 390, 390, 390, 390, 390, 394, 394, 413, 418, 418, 418, 420, 453, 453], "frequencies_at_zone_boundary_cm-1": {"L": [67, 67, 85, 85, 110, 116, 116, 118, 120, 120, 120, 121, 125, 125, 136, 136, 148, 153, 153, 158, 164, 164, 166, 171, 171, 176, 186, 187, 188, 188, 190, 190, 194, 198, 198, 205, 207, 209, 209, 218, 218, 218, 229, 229, 229, 239, 239, 242, 251, 252, 252, 260, 260, 265, 277, 277, 282, 309, 310, 310, 341, 341, 343, 346, 366, 366, 375, 376, 376, 382, 382, 390, 390, 391, 391, 408, 408, 412, 417, 427, 427, 428, 439, 439], "X": [70, 70, 93, 93, 103, 103, 106, 112, 119, 121, 121, 130, 133, 139, 139, 139, 152, 153, 158, 160, 160, 162, 167, 167, 167, 178, 180, 186, 186, 190, 194, 194, 200, 200, 200, 205, 208, 208, 210, 213, 215, 221, 226, 226, 228, 231, 244, 244, 252, 253, 253, 257, 258, 258, 274, 274, 286, 307, 310, 310, 341, 343, 343, 344, 366, 368, 372, 372, 381, 381, 382, 384, 386, 403, 404, 404, 409, 410, 417, 422, 422, 431, 436, 442]}, "dispersion_cm-1": {"(ζ, 0, 0)": {"ζ = 0": [0, 0, 0, 109, 109, 109, 115, 115, 122, 122, 122, 123, 123, 123, 145, 145, 145, 151, 151, 156, 156, 156, 178, 179, 179, 179, 183, 183, 183, 188, 188, 188, 197, 198, 198, 198, 206, 206, 206, 220, 220, 227, 227, 227, 239, 239, 239, 248, 248, 248, 248, 265, 265, 265, 285, 285, 285, 309, 309, 309, 344, 344, 344, 348, 366, 366, 376, 376, 376, 390, 390, 390, 390, 390, 390, 394, 394, 413, 418, 418, 418, 420, 453, 453], "ζ = 1/2*": [40, 40, 80, 106, 106, 108, 110, 110, 114, 118, 124, 126, 126, 134, 140, 140, 143, 156, 156, 156, 160, 161, 170, 174, 174, 180, 182, 187, 187, 190, 190, 190, 194, 199, 199, 202, 208, 208, 209, 214, 220, 228, 228, 228, 233, 238, 239, 239, 250, 250, 252, 262, 264, 264, 280, 280, 284, 308, 310, 310, 342, 343, 343, 346, 366, 368, 373, 373, 378, 384, 384, 386, 387, 397, 398, 398, 402, 412, 417, 420, 420, 429, 444, 448], "ζ = 1": [70, 70, 93, 93, 103, 103, 106, 112, 119, 121, 121, 130, 133, 139, 139, 139, 152, 153, 158, 160, 160, 162, 167, 167, 167, 178, 180, 186, 186, 190, 194, 194, 200, 200, 200, 205, 208, 208, 210, 213, 215, 221, 226, 226, 228, 231, 244, 244, 252, 253, 253, 257, 258, 258, 274, 274, 286, 307, 310, 310, 341, 343, 343, 344, 366, 368, 372, 372, 381, 381, 382, 384, 386, 403, 404, 404, 409, 410, 417, 422, 422, 431, 436, 442]}, "(ζ, ζ, 0)": {"ζ = 0": [0, 0, 0, 109, 109, 109, 115, 115, 122, 122, 122, 123, 123, 123, 145, 145, 145, 151, 151, 156, 156, 156, 178, 179, 179, 179, 183, 183, 183, 188, 188, 188, 197, 198, 198, 198, 206, 206, 206, 220, 220, 227, 227, 227, 239, 239, 239, 248, 248, 248, 248, 265, 265, 265, 285, 285, 285, 309, 309, 309, 344, 344, 344, 348, 366, 366, 376, 376, 376, 390, 390, 390, 390, 390, 390, 394, 394, 413, 418, 418, 418, 420, 453, 453], "ζ = 1/2*": [58, 65, 93, 97, 101, 107, 108, 108, 117, 121, 124, 128, 128, 134, 139, 142, 145, 153, 155, 159, 161, 161, 167, 170, 174, 178, 183, 186, 188, 188, 190, 191, 195, 198, 201, 204, 207, 208, 211, 217, 217, 221, 227, 228, 230, 235, 241, 245, 251, 251, 253, 259, 262, 263, 276, 277, 284, 309, 309, 309, 341, 342, 343, 346, 366, 366, 373, 376, 378, 382, 382, 387, 389, 393, 396, 405, 409, 412, 417, 421, 429, 430, 438, 442], "ζ = 1": [70, 70, 93, 93, 103, 103, 106, 112, 119, 121, 121, 130, 133, 139, 139, 139, 152, 153, 158, 160, 160, 162, 167, 167, 167, 178, 180, 186, 186, 190, 194, 194, 200, 200, 200, 205, 208, 208, 210, 213, 215, 221, 226, 226, 228, 231, 244, 244, 252, 253, 253, 257, 258, 258, 274, 274, 286, 307, 310, 310, 341, 343, 343, 344, 366, 368, 372, 372, 381, 381, 382, 384, 386, 403, 404, 404, 409, 410, 417, 422, 422, 431, 436, 442]}, "(ζ, ζ, ζ)": {"ζ = 0": [0, 0, 0, 109, 109, 109, 115, 115, 122, 122, 122, 123, 123, 123, 145, 145, 145, 151, 151, 156, 156, 156, 178, 179, 179, 179, 183, 183, 183, 188, 188, 188, 197, 198, 198, 198, 206, 206, 206, 220, 220, 227, 227, 227, 239, 239, 239, 248, 248, 248, 248, 265, 265, 265, 285, 285, 285, 309, 309, 309, 344, 344, 344, 348, 366, 366, 376, 376, 376, 390, 390, 390, 390, 390, 390, 394, 394, 413, 418, 418, 418, 420, 453, 453], "ζ = 1/4*": [40, 40, 66, 102, 102, 109, 115, 115, 118, 118, 121, 126, 126, 133, 141, 141, 144, 153, 153, 158, 159, 159, 170, 176, 176, 180, 184, 187, 187, 188, 188, 189, 194, 198, 198, 202, 206, 208, 208, 218, 218, 228, 229, 229, 230, 238, 238, 243, 250, 250, 251, 263, 263, 265, 281, 281, 283, 309, 309, 309, 342, 342, 344, 347, 367, 367, 375, 375, 375, 385, 385, 390, 390, 392, 392, 401, 401, 412, 416, 422, 422, 425, 447, 447], "ζ = 1/2": [67, 67, 85, 85, 110, 116, 116, 118, 120, 120, 120, 121, 125, 125, 136, 136, 148, 153, 153, 158, 164, 164, 166, 171, 171, 176, 186, 187, 188, 188, 190, 190, 194, 198, 198, 205, 207, 209, 209, 218, 218, 218, 229, 229, 229, 239, 239, 242, 251, 252, 252, 260, 260, 265, 277, 277, 282, 309, 310, 310, 341, 341, 343, 346, 366, 366, 375, 376, 376, 382, 382, 390, 390, 391, 391, 408, 408, 412, 417, 427, 427, 428, 439, 439]}}, "density_of_states": {"bin_width_cm-1": 25, "percent_of_modes": [0, 0, 2, 3, 8, 7, 9, 12, 9, 8, 7, 3, 4, 5, 4, 9, 7, 4, 0]}, "mean_frequency_cm-1": 246, "mean_frequency_by_element_cm-1": {"Mg": 196, "Ir": 144, "Si": 303}, "debye_temperature_of_the_mean_frequency_K": 472, "widest_gap_cm-1": 31, "branch_groups": [{"branches": 54, "range_cm-1": [0, 265], "kinetic_energy_percent": {"Si": 36, "Mg": 32, "Ir": 32}}, {"branches": 3, "range_cm-1": [274, 286], "kinetic_energy_percent": {"Si": 83, "Mg": 15}}, {"branches": 3, "range_cm-1": [307, 310], "kinetic_energy_percent": {"Si": 97}}, {"branches": 4, "range_cm-1": [341, 348], "kinetic_energy_percent": {"Si": 95}}, {"branches": 20, "range_cm-1": [365, 453], "kinetic_energy_percent": {"Si": 96}}], "zero_point_energy_meV_per_atom": 45.7, "vibrational_free_energy_meV_per_atom": {"50 K": 46, "100 K": 44, "200 K": 32, "298 K": 10, "600 K": -96, "1000 K": -294}, "vibrational_entropy_J_per_K_mol_atoms": {"50 K": 1.3, "100 K": 6.2, "200 K": 16.7, "298 K": 24.9, "600 K": 41.2, "1000 K": 53.6}, "isochoric_heat_capacity_J_per_K_mol_atoms": {"50 K": 3.6, "100 K": 11.0, "200 K": 19.0, "298 K": 21.9, "600 K": 24.1, "1000 K": 24.6}, "isochoric_specific_heat_at_298_K_J_per_g_K": 0.35, "mean_on_site_force_constant_N_per_m": {"Mg": 58, "Ir": 287, "Si": 167}, "rms_displacement_along_one_axis_at_298_K_Å": {"Mg": 0.1, "Ir": 0.057, "Si": 0.075}, "rms_displacement_along_one_axis_at_0_K_Å": {"Mg": 0.061, "Ir": 0.027, "Si": 0.048}}, "structure": {"cell": {"a": 12.202}, "sites": [["Mg", "4a", 0, 0, 0], ["Mg", "4c", 0.25, 0.25, 0.25], ["Mg", "16e", 0.6495, 0.6495, 0.6495], ["Ir", "24f", 0.2552, 0, 0], ["Si", "16e", 0.4265, 0.4265, 0.4265], ["Si", "48h", 0.18, 0.18, 0.0302]], "relaxed_in": "r²SCAN", "starting_structure": "a calculated one from the Materials Project"}, "ground_state": {"method": "r²SCAN", "program": "dft", "energy_above_hull_meV_per_atom": 3, "magnetic_order": "none"}, "notes_on_the_results": {"notes": ["The zone's boundary is listed only where a wave doubles the cell. The softest mode there has 71% of its kinetic energy on Ir and 22% on Si, and moves the atoms mostly across the wavevector.", "The remaining notes are on the crystal's structure and ground state.", "The ground state's Fermi level lies about 0.4 eV below a gap of about 0.5 eV, with 2 holes between them for every 28 atoms."]}, "run_times": {"this_property": ["r²SCAN single point, 43 runs: from 17 s (28 atoms, 6×6×6 k-mesh) to 2.9 min (56 atoms, 108 k-points) on 16 vCPUs (AMD EPYC), summing to 73 min.", "phonopy, phonon spectrum and thermal properties from given force constants (28 atoms): 2 s on 4 vCPUs (AMD EPYC).", "phonopy, phonon density of states from given force constants (28 atoms): 2 s on 4 vCPUs (AMD EPYC).", "phonopy, phonon dispersion from given force constants (28 atoms): 2 s on 4 vCPUs (AMD EPYC).", "Together these used 20 vCPU-hours."]}}